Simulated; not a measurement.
{"formula": "PbMgZnF6", "space_group": "P-31c", "property": "Bader charges", "method": {"name": "r²SCAN, with Bader's analysis of the density", "program": "our DFT code", "known_error": "In our tests on over 100 crystals, our DFT code's and VASP's mean charges of an element differed by 0.01 e in the median, and by about 0.3 e at most, in perchlorates, where our DFT code's match a calculation with all the electrons."}, "notes": ["A Bader charge is not an oxidation state: in a salt it's usually smaller, and in an alloy it also counts how the atoms share the space.", "Our own script averages the atoms' charges, and gives any maximum of the density on a bond between two like atoms of a non-metal or metalloid to those atoms.", "The values leave out spin–orbit coupling.", "The remaining notes are on the crystal's structure and ground state.", "Without spin–orbit coupling, the gap in r²SCAN of a halide of Tl or Pb is typically about 10% too narrow.", "With spin–orbit coupling a gap in r²SCAN is usually too narrow, so it needn't be nearer the real one than the gap without."], "structure": {"cell": {"a": 5.305, "c": 10.461}, "sites": [["Pb", "2b", 0, 0, 0], ["Mg", "2c", "1/3", "2/3", 0.25], ["Zn", "2d", "2/3", "1/3", 0.25], ["F", "12i", 0.0061, 0.3728, 0.1449]], "relaxed_in": "r²SCAN", "starting_structure": "a calculated one from the Alexandria database"}, "values": {"mean_charges_e": {"Pb": 1.66, "Mg": 1.79, "Zn": 1.51, "F": -0.83}, "mean_basin_volumes_Å3": {"Pb": 22.2, "Mg": 4.5, "Zn": 8.6, "F": 15.3}}, "ground_state": {"method": "r²SCAN", "program": "our DFT code", "energy_above_hull_meV_per_atom": 19, "magnetic_order": "none"}, "run_times": {"this_property": ["Our DFT code, r²SCAN single point with Bader charges (18 atoms, 196 k-points): 17 s on 4 vCPUs (Intel Xeon)."]}}